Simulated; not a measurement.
{"formula": "Ca2Cu15Zn2", "space_group": "R-3m", "property": "plasma frequency and Fermi velocity", "method": {"name": "r²SCAN", "program": "The DFT code and BoltzTraP2 26.3.1", "known_error": "In our tests on 28 metals, its plasma frequencies missed the measured ones by 13% in the median and were mostly too high, most of all in the magnets Fe and FeSn, at 1.7 and 2.6 times the measured."}, "notes": ["BoltzTraP2 interpolated the bands from 16243 irreducible k-points. The sums over the Fermi surface are at 300 K, without spin–orbit coupling. The plasma frequency is Drude's, unscreened. All electrons are taken to have one mean free path λ, which isn't calculated. Correlations that make electrons heavier are left out."], "structure": {"cell": {"a": 8.527, "c": 12.447}, "sites": [["Ca", "6c", 0, 0, 0.3473], ["Cu", "9d", 0.5, 0, 0.5], ["Cu", "18f", 0.2964, 0, 0], ["Cu", "18h", 0.1649, 0.8351, 0.1776], ["Zn", "6c", 0, 0, 0.1001]], "relaxed_in": "r²SCAN", "starting_structure": "a calculated one from the Alexandria database"}, "values": {"plasma_frequency_eV": 5.58, "rms_fermi_velocity_1e5_m_per_s": 6.75, "resistivity_times_mean_free_path_1e-16_ohm_m2": 11.2, "lowest_plasma_frequency_eV": 5.29, "highest_plasma_frequency_eV": 6.12, "resistivity_times_mean_free_path_along_best_axis_1e-16_ohm_m2": 9.94, "resistivity_times_mean_free_path_along_worst_axis_1e-16_ohm_m2": 12.0}, "ground_state": {"method": "r²SCAN", "program": "dft", "energy_above_hull_meV_per_atom": 17, "magnetic_order": "none"}, "notes_on_the_results": {"notes": ["The plasma frequency is 5.29 eV in the ab plane and 6.12 along c, with a root mean square of 5.58. On their own k-mesh, these sums have 0.36 states per eV and atom at the Fermi level.", "The resistivity times λ is 12.0 × 10⁻¹⁶ Ω m² in the ab plane and 9.94 along c, with a harmonic mean of 11.2."]}, "run_times": {"this_property": ["r²SCAN single point with band energies, 58 runs (19 atoms, 175 k-points): from 8 s (bands at 44 k-points) to 2.4 min (bands at 492 k-points) on 16 vCPUs, summing to 72 min.", "BoltzTraP2, band interpolation and Boltzmann transport, 5 runs (19 atoms): from 4 s (7 bands, 44 irreducible k-points) to 23 s (7 bands, 1,794 irreducible k-points) on 4 vCPUs (AMD EPYC), summing to 49 s.", "BoltzTraP2, band interpolation and Boltzmann transport, 2 runs (19 atoms): 1.8 min (7 bands, 4,879 irreducible k-points) and 20 min (8 bands, 16,243 irreducible k-points) on 32 vCPUs (AMD EPYC).", "Together these used 31 vCPU-hours."]}}